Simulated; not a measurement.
{"material": "CuPd(110) on WB(110) (α-MoB structure)", "family": "metal films on borides", "design": {"metal": "CuPd(110)", "substrate": "WB(110)"}, "interface": "CuPd(110) on WB(110) (α-MoB structure)", "metal_structure": "caesium chloride", "model": "A clean film on a clean face, at 0 K. It is strained to a common cell with at least six of its atoms to a layer, and never to a smaller one or a multiple of that, even where the two lattices match, so it usually meets the face at many different sites. The work of adhesion is the work to part them, or twice the metal's surface energy if that is less. The contact angle follows from it by the Young–Dupré equation.", "method": "r²SCAN+rVV10 with PAW at 450 eV, in the DFT code. The learned potential PET-MAD searched for the face's reconstruction and the film's placing, and DFT relaxed the lowest that it found, with the ceramic's lower half held and the film's outer layers rigid. There is no dipole correction. Each material's crystal and surface energy, and an insulator's band edges, were calculated once beforehand, and aren't among this design's timed runs.", "check_against_measurements": {"summary": "The work of adhesion was compared with published wetting, mostly read at second hand (Samsonov 1973, Passerone 2006 and 2007, and others). Nearly all is of liquid drops, whose works were divided by 0.78, the median ratio of the liquids' measured tensions to the calculated surface energies. On 18 pairs, changes were 1.21 J/m² off, against 1.36 for predicting none. All 18 were calculated to wet fully, though 13 were measured at over 90°, perhaps on oxidised faces. Each value is then twice the metal's surface energy, whatever the substrate. With one disputed pair, Cu on TiB₂, the method is no better than predicting no change. The height is unchecked. Those pairs are all on TiB₂, ZrB₂ and HfB₂, so the other borides are unchecked, as are films of Sb, Bi and compounds.", "properties": {"work of adhesion": {"bar": "missed, with an error in a change of 1.21 J/m² where at most 0.45 was allowed, and 55% of signs right where 80% were needed", "least_change_taken_as_resolved": "1.3 J/m²"}}}, "warnings": ["The film is perfectly ordered, and none of its elements is let gather at a face. Its contact angle is only formal."], "caution": "Some of these results are doubtful; see the notes after them.", "work_of_adhesion_J_per_m2": 3.37, "work_to_part_J_per_m2": 3.37, "work_to_part_before_sides_relax_J_per_m2": 4.35, "work_to_part_by_PET_MAD_J_per_m2": 2.93, "given_back_as_sides_relax_J_per_m2": {"film": 0.69, "ceramic": 0.29}, "contact_angle_degrees": 43, "metal_surface_energy_J_per_m2": 1.95, "ceramic_surface_energy_mean_of_both_faces_J_per_m2": 2.87, "first_layer_above_highest_ceramic_atom_angstrom": 1.67, "first_layer_to_nearest_ceramic_atom": {"Cu–W": {"least_angstrom": 2.5, "mean_angstrom": 2.68, "film_atoms": 6, "film_atoms_near_the_least": 6, "near_means_within_angstrom": 0.35}, "Cu–B": {"least_angstrom": 2.03, "mean_angstrom": 2.21, "film_atoms": 6, "film_atoms_near_the_least": 5, "near_means_within_angstrom": 0.35}, "Pd–W": {"least_angstrom": 2.45, "mean_angstrom": 2.78, "film_atoms": 6, "film_atoms_near_the_least": 4, "near_means_within_angstrom": 0.35}, "Pd–B": {"least_angstrom": 2.07, "mean_angstrom": 2.51, "film_atoms": 6, "film_atoms_near_the_least": 3, "near_means_within_angstrom": 0.35}}, "in_the_top_angstrom_of_a_cell_of_the_bare_face": "4 B and 2 W", "area_angstrom2": 74.5, "film_principal_strains": [0.0445, -0.0442], "angle_as_laid_between_film_shortest_in_plane_bond_and_face_shortest_repeat_degrees": 16.4, "k_mesh": [3, 3, 1], "crystals": ["WB is indexed in I41/amd, with a = 3.124 Å, c = 16.869 Å, as DFT relaxed it. It started from the Crystallography Open Database's entry 9008954, which PET-MAD relaxed first.", "CuPd is indexed in Pm-3m, with a = 2.966 Å, as DFT relaxed it. It started from the Crystallography Open Database's entry 9008813, which PET-MAD relaxed first."], "structure_relaxed_by_PET_MAD": {"cell_angstrom": [[-7.6, -4.273, 0.0], [2.238, -8.547, 0.0], [0.0, 0.0, 27.03]], "elements": ["W", "W", "W", "W", "B", "B", "B", "B", "W", "W", "W", "W", "B", "B", "B", "B", "W", "W", "W", "W", "B", "B", "B", "B", "W", "W", "W", "W", "B", "B", "B", "B", "W", "W", "W", "W", "B", "B", "B", "B", "W", "W", "W", "W", "B", "B", "B", "B", "W", "W", "W", "W", "B", "B", "B", "B", "W", "W", "W", "W", "B", "B", "B", "B", "Pd", "Pd", "Pd", "Pd", "Pd", "Pd", "Cu", "Cu", "Cu", "Cu", "Cu", "Cu", "Pd", "Pd", "Pd", "Pd", "Pd", "Pd", "Cu", "Cu", "Cu", "Cu", "Cu", "Cu", "Pd", "Pd", "Pd", "Pd", "Pd", "Pd", "Cu", "Cu", "Cu", "Cu", "Cu", "Cu", "Pd", "Pd", "Pd", "Pd", "Pd", "Pd", "Cu", "Cu", "Cu", "Cu", "Cu", "Cu"], "positions_angstrom": [[-4.816, -11.533, 5.686], [-5.935, -7.26, 5.686], [-0.543, -1.284, 5.686], [0.576, -5.558, 5.686], [-0.63, -3.57, 5.5], [0.489, -7.843, 5.5], [-4.729, -9.248, 5.501], [-5.848, -4.975, 5.501], [-4.412, -3.428, 6.635], [-3.293, -7.702, 6.635], [-0.948, -9.39, 6.636], [-2.068, -5.117, 6.636], [-2.148, -2.877, 6.113], [-1.029, -7.15, 6.113], [-3.207, -9.94, 6.105], [-4.326, -5.667, 6.105], [-5.376, -9.415, 7.755], [-6.496, -5.141, 7.755], [0.014, -3.406, 7.755], [1.133, -7.679, 7.755], [-1.244, -1.468, 7.761], [-0.125, -5.741, 7.761], [-4.118, -11.353, 7.761], [-5.237, -7.08, 7.761], [-2.707, -9.842, 8.805], [-3.826, -5.568, 8.805], [-2.655, -2.978, 8.805], [-1.536, -7.252, 8.805], [-0.311, -9.214, 8.805], [-1.43, -4.941, 8.805], [-5.05, -3.606, 8.805], [-3.932, -7.879, 8.805], [-4.785, -11.533, 9.95], [-5.897, -7.252, 9.959], [-0.571, -1.282, 9.965], [0.535, -5.553, 9.956], [-0.682, -3.596, 9.97], [0.422, -7.873, 9.955], [-4.678, -9.215, 9.971], [-5.787, -4.945, 9.976], [-4.36, -3.414, 11.003], [-3.247, -7.684, 10.995], [-0.993, -9.418, 10.992], [-2.118, -5.13, 11.004], [-1.968, -2.801, 11.002], [-0.865, -7.067, 11.012], [-3.387, -10.016, 11.02], [-4.496, -5.741, 11.054], [-5.368, -9.4, 12.147], [-6.448, -5.102, 12.165], [-0.027, -3.418, 12.157], [1.067, -7.694, 12.115], [-1.187, -1.437, 12.308], [-0.09, -5.716, 12.297], [-4.093, -11.339, 12.174], [-5.272, -7.08, 12.254], [-2.679, -9.797, 13.138], [-3.773, -5.559, 13.196], [-2.642, -3.004, 13.12], [-1.553, -7.282, 13.138], [-0.317, -9.256, 13.217], [-1.415, -4.976, 13.248], [-5.002, -3.545, 13.264], [-3.974, -7.867, 13.184], [-7.249, -11.349, 14.943], [-3.372, -7.813, 15.183], [-0.931, -11.831, 15.521], [-5.647, -9.288, 15.175], [-3.273, -13.148, 15.128], [-6.009, -13.99, 14.538], [-1.969, -5.689, 15.181], [-5.94, -6.958, 14.274], [-3.215, -10.486, 15.498], [-8.114, -8.057, 14.966], [-4.851, -11.471, 14.056], [-1.003, -9.2, 15.172], [-1.922, -4.655, 17.42], [-4.37, -6.134, 17.173], [-1.95, -9.728, 17.432], [-6.798, -7.574, 17.132], [-4.846, -11.144, 17.228], [-7.147, -12.584, 17.312], [-1.915, -7.196, 17.234], [-4.418, -8.674, 17.354], [-2.44, -12.179, 17.404], [-7.222, -10.034, 17.188], [-4.706, -13.644, 17.213], [-6.913, -15.013, 17.097], [-8.284, -10.857, 19.433], [-3.218, -8.008, 19.433], [-0.832, -11.569, 19.433], [-5.751, -9.432, 19.433], [-3.365, -12.993, 19.433], [-5.898, -14.418, 19.433], [-3.144, -5.515, 19.433], [-5.677, -6.94, 19.433], [-3.291, -10.501, 19.433], [-8.21, -8.364, 19.433], [-5.824, -11.925, 19.433], [-0.758, -9.076, 19.433], [-1.877, -4.803, 21.53], [-4.41, -6.227, 21.53], [-2.025, -9.788, 21.53], [-6.944, -7.652, 21.53], [-4.558, -11.213, 21.53], [-7.091, -12.637, 21.53], [-1.951, -7.296, 21.53], [-4.484, -8.72, 21.53], [-2.098, -12.281, 21.53], [-7.017, -10.144, 21.53], [-4.632, -13.706, 21.53], [-7.165, -15.13, 21.53]]}, "structure_relaxed_by_DFT": {"cell_angstrom": [[-7.6, -4.273, 0.0], [2.238, -8.547, 0.0], [0.0, 0.0, 27.03]], "elements": ["W", "W", "W", "W", "B", "B", "B", "B", "W", "W", "W", "W", "B", "B", "B", "B", "W", "W", "W", "W", "B", "B", "B", "B", "W", "W", "W", "W", "B", "B", "B", "B", "W", "W", "W", "W", "B", "B", "B", "B", "W", "W", "W", "W", "B", "B", "B", "B", "W", "W", "W", "W", "B", "B", "B", "B", "W", "W", "W", "W", "B", "B", "B", "B", "Pd", "Pd", "Pd", "Pd", "Pd", "Pd", "Cu", "Cu", "Cu", "Cu", "Cu", "Cu", "Pd", "Pd", "Pd", "Pd", "Pd", "Pd", "Cu", "Cu", "Cu", "Cu", "Cu", "Cu", "Pd", "Pd", "Pd", "Pd", "Pd", "Pd", "Cu", "Cu", "Cu", "Cu", "Cu", "Cu", "Pd", "Pd", "Pd", "Pd", "Pd", "Pd", "Cu", "Cu", "Cu", "Cu", "Cu", "Cu"], "positions_angstrom": [[-4.816, -11.533, 5.686], [-5.935, -7.26, 5.686], [-0.543, -1.284, 5.686], [0.576, -5.558, 5.686], [-0.63, -3.57, 5.5], [0.489, -7.843, 5.5], [-4.729, -9.248, 5.501], [-5.848, -4.975, 5.501], [-4.412, -3.428, 6.635], [-3.293, -7.702, 6.635], [-0.948, -9.39, 6.636], [-2.068, -5.117, 6.636], [-2.148, -2.877, 6.113], [-1.029, -7.15, 6.113], [-3.207, -9.94, 6.105], [-4.326, -5.667, 6.105], [-5.376, -9.415, 7.755], [-6.496, -5.141, 7.755], [0.014, -3.406, 7.755], [1.133, -7.679, 7.755], [-1.244, -1.468, 7.761], [-0.125, -5.741, 7.761], [-4.118, -11.353, 7.761], [-5.237, -7.08, 7.761], [-2.707, -9.842, 8.805], [-3.826, -5.568, 8.805], [-2.655, -2.978, 8.805], [-1.536, -7.252, 8.805], [-0.311, -9.214, 8.805], [-1.43, -4.941, 8.805], [-5.05, -3.606, 8.805], [-3.932, -7.879, 8.805], [-4.792, -11.535, 9.954], [-5.91, -7.253, 9.953], [-0.562, -1.279, 9.959], [0.545, -5.559, 9.95], [-0.683, -3.598, 9.956], [0.428, -7.87, 9.94], [-4.679, -9.218, 9.955], [-5.784, -4.95, 9.959], [-4.35, -3.416, 10.997], [-3.244, -7.696, 10.99], [-0.988, -9.412, 10.981], [-2.119, -5.13, 11.005], [-1.982, -2.804, 10.978], [-0.875, -7.068, 10.981], [-3.37, -10.02, 10.994], [-4.479, -5.748, 11.023], [-5.339, -9.38, 12.11], [-6.427, -5.086, 12.122], [-0.039, -3.452, 12.12], [1.062, -7.702, 12.088], [-1.153, -1.437, 12.337], [-0.052, -5.713, 12.358], [-4.09, -11.335, 12.18], [-5.28, -7.083, 12.261], [-2.651, -9.794, 13.115], [-3.761, -5.566, 13.174], [-2.643, -2.984, 13.118], [-1.558, -7.272, 13.1], [-0.283, -9.22, 13.216], [-1.403, -4.96, 13.259], [-5.009, -3.551, 13.269], [-3.995, -7.874, 13.196], [-7.242, -11.357, 14.911], [-3.337, -7.846, 15.154], [-0.925, -11.84, 15.495], [-5.646, -9.279, 15.098], [-3.259, -13.151, 15.089], [-5.998, -13.993, 14.535], [-1.99, -5.7, 15.151], [-5.964, -6.933, 14.272], [-3.205, -10.506, 15.447], [-8.123, -8.062, 14.898], [-4.858, -11.486, 14.052], [-0.988, -9.222, 15.141], [-1.894, -4.667, 17.36], [-4.368, -6.152, 17.119], [-1.967, -9.72, 17.37], [-6.822, -7.603, 17.093], [-4.848, -11.168, 17.143], [-7.141, -12.622, 17.247], [-1.888, -7.196, 17.184], [-4.436, -8.701, 17.289], [-2.446, -12.181, 17.346], [-7.193, -10.058, 17.145], [-4.697, -13.671, 17.162], [-6.911, -15.032, 17.054], [-8.289, -10.854, 19.355], [-3.222, -8.005, 19.355], [-0.836, -11.566, 19.355], [-5.755, -9.429, 19.355], [-3.37, -12.99, 19.355], [-5.903, -14.415, 19.355], [-3.148, -5.512, 19.355], [-5.682, -6.936, 19.355], [-3.296, -10.497, 19.355], [-8.215, -8.361, 19.355], [-5.829, -11.922, 19.355], [-0.763, -9.073, 19.355], [-1.882, -4.8, 21.452], [-4.415, -6.224, 21.452], [-2.029, -9.785, 21.452], [-6.948, -7.648, 21.452], [-4.563, -11.21, 21.452], [-7.096, -12.634, 21.452], [-1.956, -7.292, 21.453], [-4.489, -8.717, 21.453], [-2.103, -12.278, 21.453], [-7.022, -10.141, 21.453], [-4.636, -13.702, 21.453], [-7.17, -15.127, 21.453]]}, "notes_on_the_results": {"warnings": ["The first layer's atoms have moved sideways against one another by 0.6 Å in rms, so that layer has turned or rearranged under the rest of the film, and the results are for that structure. In PET-MAD this placing takes 2.93 J/m² to part, against a median of 2.93 for all 16."]}, "run_times": ["search of a film's placings with PET-MAD (112 atoms): 102 s on 16 vCPUs (AMD EPYC).", "r²SCAN+rVV10 relaxation of a slab, 5 runs (48 to 112 atoms): 58 to 624 s each on 16 vCPUs (AMD EPYC, Intel Xeon)."]}